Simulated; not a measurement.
{"formula": "Gd5Sb3", "space_group": "P6_3/mcm", "property": "magnetic ground state among collinear orders", "method": {"name": "r²SCAN+rVV10", "program": "dft", "known_error": "On compounds whose moments are Gd's in our tests, it told rightly whether a magnet has a net moment or is an antiferromagnet in 74 of 88, and gave a net moment to 14 of the 68 antiferromagnets. Its competing phases and elements may have used any of our builds. Put on one zero, their energies agreed within 0.13 meV per atom in nine of ten, but about one magnetic run in fifty ended in another state."}, "notes": ["The moments are spins alone, and a site's is that within a sphere whose radius is about 0.4 of its atom's shortest bond.", "A label such as Gd1 counts that element's sites, in the structure's order.", "The values with spin–orbit coupling rest on a further run, with no atom moved and the spins started along c. All the others leave it out."], "caution": "Some of these results are doubtful; see the notes after them.", "structure": {"cell": {"a": 9.074, "c": 6.347}, "sites": [["Gd", "4d", "1/3", "2/3", 0], ["Gd", "6g", 0.2513, 0, 0.25], ["Sb", "6g", 0.6132, 0, 0.25]], "relaxed_in": "r²SCAN+rVV10", "starting_structure": "a calculated one from the Open Quantum Materials Database"}, "values": {"magnetic_order": "ferromagnetic", "kind_of_order_is_decided_in_this_method": true, "net_moment_μB_per_formula_unit": 38.53, "magnetisation_T": 1.98, "site_moments_μB": {"Gd1": 7.55, "Gd2": 7.25, "Sb": -0.14}, "spin_polarisation_at_fermi_level_percent": -3, "with_spin_orbit": {"sizes_of_spin_moments_μB": {"Gd": {"from": 7.24, "to": 7.55}}, "net_spin_moment_μB_per_formula_unit": 38.58}, "without_it_on_the_same_k_points": {"sizes_of_spin_moments_μB": {"Gd": {"from": 7.27, "to": 7.58}}, "net_spin_moment_μB_per_formula_unit": 38.72}, "list_of_orders": [{"order": "parallel spins", "energy_meV_per_magnetic_atom": 0}, {"order": "spins opposed in none of the Gd1–Gd1 pairs at 3.17 Å, half of the Gd1–Gd2 pairs at 3.80 Å and all of the Gd2–Gd2 pairs at 3.91 Å", "energy_meV_per_magnetic_atom": 27}, {"order": "spins opposed in none of the Gd1–Gd1 pairs at 3.17 Å, 2/3 of the Gd1–Gd2 pairs at 3.80 Å and 2/3 of the Gd2–Gd2 pairs at 3.91 Å", "energy_meV_per_magnetic_atom": 27}, {"order": "spins opposed in all of the Gd1–Gd1 pairs at 3.17 Å, half of the Gd1–Gd2 pairs at 3.80 Å and 1/3 of the Gd2–Gd2 pairs at 3.91 Å", "energy_meV_per_magnetic_atom": 68}]}, "ground_state": {"method": "r²SCAN+rVV10", "program": "dft", "energy_above_hull_meV_per_atom": 4}, "notes_on_the_results": {"notes": ["By their coarse meshes of k-points, the list's energies can be several meV off.", "The polarisation is averaged over about 0.1 eV, and is negative since it favours the minority spin.", "This is the lowest state found from 11 collinear starts. The list's distances and energies, per Gd, are from rougher runs with fewer k-points, on the structure relaxed from parallel spins. With the two compared states relaxed and with the full k-points, the best other state lies 26 meV per Gd higher. The list leaves out further states, from +39 up.", "r²SCAN+rVV10 can choose the wrong magnetic order in a metal."]}}